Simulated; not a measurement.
{"formula": "CrNiIr", "space_group": "P2_1/m", "property": "relaxed structure and formation energy", "method": {"name": "r²SCAN", "program": "dft", "known_error": "On magnetic metals in our tests, it missed measured formation enthalpies by 0.08 eV per atom and volumes by 2% on average. Its competing phases and elements may have used any of our builds. Put on one zero, their energies agreed within 0.13 meV per atom in nine of ten, but about one magnetic run in fifty ended in another state."}, "notes": ["A learned potential took the relaxation's first steps, and DFT finished it. No distortion of lower symmetry was looked for, except any that an order of spins or orbitals brings, so the crystal may be unstable against one.", "The values with spin–orbit coupling rest on a further run, with no atom moved and the spins started along c. All the others leave it out.", "The hull is built from a list of measured and predicted phases of these elements, in the same method. Most of those were relaxed by a learned potential and then loosely by DFT, which in a few left the potential's cell as it was.", "In our tests the cohesive energies of 22 transition metals missed by 0.4 eV per atom on average, and a compound carries its elements' errors in proportion.", "The states at the Fermi level are averaged over about 0.1 eV.", "The formation energy is relative to antiferromagnetic bcc Cr, ferromagnetic fcc Ni and fcc Ir.", "Our list of phases has no other structure of this formula, so none was compared.", "r²SCAN puts the magnetic metals Cr, Fe and Co too low in energy beside many of their compounds, so one that has been made can seem unstable, most of all where that element is among its competing phases. In our tests, the formation energies of CoSb, Co₂P, Zr₂Co, HfCo₂, FeGe, FeSi and Cr₃Si lay about 0.1 to 0.2 eV per atom above measured ones, but those of Pt's alloys with Cr or Fe (CrPt₃, FePt, FePt₃ and Fe₃Pt) lay about as far below.", "r²SCAN can give a metal moments that are too large, or that the real one lacks, and can choose the wrong order."], "structure": {"cell": {"a": 4.543, "b": 4.215, "c": 4.511, "beta": 120.65}, "sites": [["Cr", "2e", -0.0029, 0.25, 0.1763], ["Ni", "2e", 0.3402, 0.25, 0.8379], ["Ir", "2e", 0.671, 0.25, 0.4927]], "relaxed_in": "r²SCAN", "before_relaxation": {"source": "a calculated one from the Alexandria database", "space_group": "P2_1/m", "cell": {"a": 4.504, "b": 4.205, "c": 4.511, "beta": 119.93}, "sites": [["Cr", "2e", 0.0037, 0.25, 0.1759], ["Ni", "2e", 0.3436, 0.25, 0.8447], ["Ir", "2e", 0.6815, 0.25, 0.5026]]}}, "values": {"formation_energy_eV_per_atom": -0.096, "energy_above_hull_meV_per_atom": 70, "cohesive_energy_eV_per_atom": 5.18, "band_gap_eV": 0.0, "states_at_fermi_level_per_eV_per_atom": 0.7, "unenhanced_sommerfeld_coefficient_mJ_per_K2_per_mol_of_atoms": 1.64, "density_g_per_cm3": 13.54, "volume_Å3_per_atom": 12.39, "magnetic_order": "antiferromagnetic", "kind_of_order_is_decided_in_this_method": true, "net_moment_μB_per_formula_unit": 0.0, "formation_energy_with_spin_orbit_eV_per_atom": -0.101, "band_gap_with_spin_orbit_eV": 0.0, "states_at_fermi_level_with_spin_orbit_per_eV_per_atom": 0.69, "dimensions_of_bonding": 3, "is_polar": false, "nearest_neighbours_Å": {"Cr–Ir": 2.53, "Ni–Ir": 2.54}, "neighbours": {"Cr": "5 Ir at 2.53 to 2.65 Å, 5 Ni (2 at 2.57, 2 at 2.59 and 1 at 2.68 Å) and 2 Cr at 2.65 Å [anticuboctahedron]", "Ni": "5 Ir at 2.54 to 2.66 Å, 2 Ni at 2.55 Å and 5 Cr (2 at 2.57, 2 at 2.59 and 1 at 2.68 Å) [anticuboctahedron]", "Ir": "5 Cr at 2.53 to 2.65 Å, 5 Ni at 2.54 to 2.66 Å and 2 Ir at 2.64 Å [anticuboctahedron]"}, "lowest_mixture_of_other_formulas": [{"formula": "CrIr", "space_group": "Pmma", "share_of_atoms": 0.667, "formation_energy_eV_per_atom": -0.249, "structure_is_by_analogy": true}, {"formula": "Ni", "share_of_atoms": 0.333}], "energy_above_that_mixture_meV_per_atom": 70}, "run_times": {"relaxation_and_ground_state": ["The learned potential PET-OMat, first guess at the structure, which DFT may not use (6 atoms): 10 s on 4 vCPUs (AMD EPYC).", "r²SCAN single point, 11 runs (6 atoms): from 10 s (432 k-points, light settings) to 27 s (432 k-points, spin-polarised, light settings) on 4 vCPUs (AMD EPYC), summing to 3.1 min.", "r²SCAN single point, 20 runs (spin-polarised): from 10 s (12 atoms, 216 k-points, light settings) to 22 s (12 atoms, 256 k-points, light settings) on 16 vCPUs (AMD EPYC), summing to 4.8 min.", "r²SCAN relaxation, 7 runs: from 11 s (6 atoms, 576 k-points, 6 steps) to 26 s (12 atoms, 280 k-points, spin-polarised, 4 steps) on 16 vCPUs (AMD EPYC), summing to 2.4 min.", "r²SCAN single point, 6 runs (6 atoms, spin-polarised, light settings): from 60 s (448 k-points) to 72 s (432 k-points) on 4 vCPUs (AMD EPYC), summing to 6.5 min.", "r²SCAN single point with band energies (12 atoms, 576 k-points, bands at 396 k-points, spin-polarised): 52 s on 16 vCPUs (AMD EPYC).", "r²SCAN single point with density of states (12 atoms, 128 k-points, 1,024-point k-mesh for the density of states, spin-polarised): 14 s on 16 vCPUs (AMD EPYC).", "r²SCAN+SOC single point with density of states (12 atoms, 128 k-points, 1,024-point k-mesh for the density of states): 93 s on 16 vCPUs (AMD EPYC).", "Together these used 3.3 vCPU-hours."]}}